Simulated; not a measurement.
{"formula": "CaLaPtAu", "space_group": "Amm2", "property": "orbital make-up of the electronic states", "method": {"name": "r²SCAN, with Löwdin's projections of the states", "program": "our DFT code", "known_error": "In our tests on 61 crystals, our DFT code and VASP agreed within 0.05 eV on a centre and 1 point on a share nine times in ten, but another choice of orbitals often changes a share by 10 to 60% of itself, and typically moves a centre by 0.1 eV, or by 0.3 for an early metal's d and 0.7 for a metal's p."}, "notes": ["Our DFT code projects the states on free atoms' orbitals, made orthogonal by Löwdin's method, and our own script averages over energy, so counts and shares are approximate.", "A shell's centre is the mean energy of the middle 80% of its filled states, over all its element's atoms, and its marks are the means around their 10% and 90% points. Its count includes its share of the bonds, so a formally empty shell has one too.", "Energies are from the Fermi level, and states are counted down to −12 eV, or −17 for La 5d. A shell may have gaps between its marks, so its centre is a mean and needn't be a level. Weight in a distant band can pull a mark far out, and the centre too.", "Densities of states are of both spins, and are converged to about 5%, except beside narrow peaks and in dips. Those at the Fermi level are averaged over about 0.1 eV, so beside a steep edge they take in its tail.", "The rest of the states lies in shells that aren't named, such as most elements' outer s, or in no orbital, as between the atoms. Most metals' empty p shells aren't projected on, so their neighbours' counts and shares take in part of that weight.", "The empty d shell of Ca is projected on for the shares, and not for the counts.", "The d shells of Ca and La are wide enough to take in part of the neighbours' states, so their weight in the filled states and at the Fermi level can be too high.", "The f shell of La is empty in the free atom, so its count is mixed in from other states, and its weight in the filled states and at the Fermi level depends much on the projection.", "These states are calculated without spin–orbit coupling, which would split Au 5d and Pt 5d."], "values": {"filled_shells": {"La 5d": {"electrons_per_atom": 2.3, "centre_eV": -2.66, "lower_mark_eV": -5.3, "upper_mark_eV": -0.2}, "La 4f": {"electrons_per_atom": 0.2, "centre_eV": -2.4, "lower_mark_eV": -4.9, "upper_mark_eV": -0.2}, "Pt 5d": {"electrons_per_atom": 9.1, "centre_eV": -3.15, "lower_mark_eV": -4.5, "upper_mark_eV": -2.5}, "Au 5d": {"electrons_per_atom": 9.7, "centre_eV": -5.01, "lower_mark_eV": -5.4, "upper_mark_eV": -3.8}}, "states_at_the_fermi_level_per_eV_per_atom": 0.63, "mean_states_per_eV_per_atom_in_ranges_from_the_fermi_level": {"−1.5 to 0 eV": 0.33, "−0.3 to 0 eV": 0.63, "0 to 0.3 eV": 0.71, "0 to 1.5 eV": 0.75}, "shares_at_the_fermi_level_percent": {"La 5d": 41, "Ca 3d": 16, "Pt 5d": 4, "La 4f": 4, "Au 5d": 2, "the rest": 33}, "states_at_the_fermi_level_per_eV_per_atom_of_its_element": {"Ca 3d": 0.41, "La 5d": 1.04, "La 4f": 0.1, "Pt 5d": 0.11, "Au 5d": 0.046}}, "structure": {"cell": {"a": 4.425, "b": 4.024, "c": 11.338}, "sites": [["Ca", "2a", 0, 0, 0], ["La", "2b", 0.5, 0, 0.2756], ["Pt", "2a", 0, 0, 0.7295], ["Au", "2b", 0.5, 0, 0.5559]], "relaxed_in": "r²SCAN", "starting_structure": "a calculated one from the Alexandria database"}, "ground_state": {"method": "r²SCAN", "program": "our DFT code", "energy_above_hull_meV_per_atom": 28, "magnetic_order": "none"}, "notes_on_the_results": {"notes": ["Within 1.5 eV of the Fermi level the density of states, per eV and atom and averaged over about 0.1 eV, is highest (0.92) at +1.10 eV. Within 1.5 eV of the Fermi level it is lowest (0.056) at the lower end of that range."]}, "run_times": {"this_property": ["Our DFT code, r²SCAN single point with density of states, 2 runs (4 atoms, 648 k-points, 4,335-point k-mesh for the density of states): 28 to 39 s each on 16 vCPUs.", "Of these, the runs added for the analysis of the shells (methods run: r²SCAN) used 7.5 vCPU-minutes.", "Of these, the runs added for the analysis of the Fermi level (methods run: r²SCAN) used 10 vCPU-minutes.", "A calculation may also rest on runs that weren't added for it."]}}